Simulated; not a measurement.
{"formula": "Sr3NiAu", "space_group": "C2/m", "property": "Bader charges", "method": {"name": "r²SCAN, with Bader's analysis of the density", "program": "our DFT code", "known_error": "In our tests on over 100 crystals, our DFT code's and VASP's mean charges of an element differed by 0.01 e in the median, and by about 0.3 e at most, in perchlorates, where our DFT code's match a calculation with all the electrons."}, "notes": ["Sites are numbered by element in the order of the structure's list, and are given only where an element's atoms differ by 0.05 e or more.", "A Bader charge is not an oxidation state: in a salt it's usually smaller, and in an alloy it also counts how the atoms share the space.", "Our own script averages the atoms' charges, and gives any maximum of the density on a bond between two like atoms of a non-metal or metalloid to those atoms.", "Electrons between the atoms, as in an electride, count as an atom's unless the density has a maximum there.", "The values leave out spin–orbit coupling."], "caution": "The crystal's structure or ground state is in some doubt; see the notes after the results.", "structure": {"cell": {"a": 18.157, "b": 4.144, "c": 9.405, "beta": 100.34}, "sites": [["Sr", "4i", 0.058, 0, 0.3444], ["Sr", "4i", 0.2188, 0, 0.7054], ["Sr", "4i", 0.3945, 0, 0.0422], ["Ni", "4i", 0.235, 0, 0.0305], ["Au", "4i", 0.4258, 0, 0.3906]], "relaxed_in": "r²SCAN", "starting_structure": "a calculated one from the Alexandria database"}, "values": {"mean_charges_e": {"Sr": 1.03, "Ni": -1.27, "Au": -1.81}, "charges_of_unlike_sites_e": {"Sr1": 1.08, "Sr2": 1.16, "Sr3": 0.84}, "mean_basin_volumes_Å3": {"Sr": 30.9, "Ni": 32.2, "Au": 49.0}}, "ground_state": {"method": "r²SCAN", "program": "our DFT code", "energy_above_hull_meV_per_atom": 69, "magnetic_order": "ferromagnetic", "kind_of_order_is_decided_in_this_method": false}, "notes_on_the_results": {"notes": ["The remaining notes are on the crystal's structure and ground state.", "The crystal's relaxation moved far from the starting structure.", "The magnetic order is undecided, since the lowest states are too close to rank with confidence. DFT often gives a metal weak moments that the real one lacks, so this one's may not be real."]}, "run_times": {"this_property": ["Our DFT code, r²SCAN single point with Bader charges (10 atoms, 288 k-points, spin-polarised): 2.4 min on 16 vCPUs (AMD EPYC)."]}}